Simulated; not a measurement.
{"formula": "CuNiSnO4", "space_group": "Imma", "property": "magnetic ground state among collinear orders", "method": {"name": "r²SCAN+U (U = 2.4 eV on Ni)", "program": "dft", "known_error": "On oxides and halides with a U in our tests, it told rightly whether a magnet has a net moment or is an antiferromagnet in 158 of 184, missed measured ordered moments by 0.3 μB on average, and gave an order to 10 of 11 that really have none. Its competing phases and elements may have used any of our builds. Put on one zero, their energies agreed within 0.13 meV per atom in nine of ten, but about one magnetic run in fifty ended in another state."}, "notes": ["The moments are spins alone, and a site's is that within a sphere whose radius is about 0.4 of its atom's shortest bond.", "A label such as O1 counts that element's sites, in the structure's order.", "The values with spin–orbit coupling rest on a further run, with no atom moved and the spins started along c. All the others leave it out.", "r²SCAN binds monovalent Cu in oxides too weakly against divalent Cu and the metal, by about 0.1 eV for each Cu atom in our test against measurement. So it makes Cu₂O unstable against CuO and Cu, though the real one is stable."], "caution": "Some of these results are doubtful; see the notes after them.", "structure": {"cell": {"a": 5.949, "b": 6.109, "c": 8.759}, "sites": [["Cu", "4e", 0, 0.25, 0.6432], ["Ni", "4c", 0.25, 0.25, 0.25], ["Sn", "4a", 0, 0, 0], ["O", "8h", 0, 0.012, 0.2346], ["O", "8i", 0.2357, 0.25, 0.0125]], "relaxed_in": "r²SCAN+U (U = 2.4 eV on Ni)", "starting_structure": "a calculated one from the Alexandria database"}, "values": {"magnetic_order": "ferrimagnetic", "kind_of_order_is_decided_in_this_method": false, "net_moment_μB_per_formula_unit": 1.0, "magnetisation_T": 0.15, "site_moments_μB": {"Cu": -0.62, "Ni": 1.64, "O1": -0.03}, "with_spin_orbit": {"sizes_of_spin_moments_μB": {"Cu": 0.62, "Ni": 1.64}, "net_spin_moment_μB_per_formula_unit": 1.0}, "without_it_on_the_same_k_points": {"sizes_of_spin_moments_μB": {"Cu": 0.62, "Ni": 1.64}, "net_spin_moment_μB_per_formula_unit": 1.0}, "list_of_orders": [{"order": "the ground state's order (spins opposed in none of the Ni–Ni pairs at 2.97 Å, all of the Cu–Ni pairs at 3.52 Å and all at 3.75 Å)", "energy_meV_per_magnetic_atom": -60}, {"order": "spins opposed in none of the Ni–Ni pairs at 2.97 Å, all of the Cu–Ni pairs at 3.52 Å and none at 3.75 Å", "energy_meV_per_magnetic_atom": -58}, {"order": "spins opposed in all of the Ni–Ni pairs at 2.97 Å, half of the Cu–Ni pairs at 3.52 Å and half at 3.75 Å", "energy_meV_per_magnetic_atom": -39}, {"order": "parallel spins", "energy_meV_per_magnetic_atom": 0}]}, "ground_state": {"method": "r²SCAN+U", "program": "dft", "energy_above_hull_meV_per_atom": 102}, "notes_on_the_results": {"notes": ["By their coarse meshes of k-points, the list's energies can be several meV off.", "The magnetic order is undecided, since the lowest states are too close to rank with confidence. One of them has opposed spins and no net moment, and the values are for another. Spins are parallel out to 2.97 Å, and opposed in all of the Cu–Ni pairs at 3.52 Å and in all at 3.75 Å.", "This is the lowest state found from 25 collinear starts. The list's distances and energies, per Cu or Ni atom, are from rougher runs with fewer k-points, on one structure close to the final one. With the two compared states relaxed and with the full k-points, this state lies 39 meV per Cu or Ni atom below parallel spins. The list leaves out further states, from −36 up.", "The electrons with a U may settle in several states, and this is the lowest that a search found in this cell.", "The crystal has moments on Cu, which has no U, and in our tests on such compounds so narrow a gap in r²SCAN+U was typically a seventh of HSE06's."]}}